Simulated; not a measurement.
{"formula": "RbMnCl3·2H2O", "space_group": "P-1", "property": "magnetic ground state among collinear orders", "method": {"name": "r²SCAN+U (U = 1.7 eV on Mn)", "program": "dft", "known_error": "On oxides and halides with a U in our tests, it told rightly whether a magnet has a net moment or is an antiferromagnet in 158 of 184, missed measured ordered moments by 0.3 μB on average, and gave an order to 10 of 11 that really have none. Its competing phases and elements may have used any of our builds. Put on one zero, their energies agreed within 0.13 meV per atom in nine of ten, but about one magnetic run in fifty ended in another state."}, "notes": ["The moments are spins alone, and a site's is that within a sphere whose radius is about 0.4 of its atom's shortest bond.", "A label such as Cl1 counts that element's sites, in the structure's order.", "In our tests on five chlorides and bromides, the gap in r²SCAN with a U was up to 1.5 eV too narrow."], "caution": "Some of these results are doubtful; see the notes after them.", "values": {"magnetic_order": "antiferromagnetic", "kind_of_order_is_decided_in_this_method": true, "net_moment_μB_per_formula_unit": 0.0, "site_moments_μB": {"Mn": [4.27, -4.27], "Cl1": [0.04, -0.04]}, "list_of_orders": [{"order": "the ground state's order (spins opposed in none of the Mn–Mn pairs at 3.80 Å, none at 5.66 Å, all at 5.80 Å and all at 6.45 Å)", "energy_meV_per_magnetic_atom": -1.1}, {"order": "spins opposed in none of the Mn–Mn pairs at 3.80 Å, all at 5.66 Å, all at 5.80 Å and all at 6.45 Å", "energy_meV_per_magnetic_atom": -1.0}, {"order": "spins opposed in none of the Mn–Mn pairs at 3.80 Å, all at 5.66 Å, all at 5.80 Å and none at 6.45 Å", "energy_meV_per_magnetic_atom": -0.7}, {"order": "spins opposed in none of the Mn–Mn pairs at 3.80 Å, none at 5.66 Å, all at 5.80 Å and none at 6.45 Å", "energy_meV_per_magnetic_atom": -0.7}, {"order": "spins opposed in all of the Mn–Mn pairs at 3.80 Å, all at 5.66 Å, none at 5.80 Å and all at 6.45 Å", "energy_meV_per_magnetic_atom": -0.3}, {"order": "parallel spins", "energy_meV_per_magnetic_atom": 0}]}, "structure": {"cell": {"a": 6.57, "b": 7.039, "c": 8.996, "alpha": 91.42, "beta": 108.14, "gamma": 113.24}, "sites": [["Rb", "2i", 0.235, 0.4219, 0.1791], ["Mn", "2i", 0.0054, 0.1689, 0.6707], ["O", "2i", 0.2232, 0.032, 0.8222], ["O", "2i", 0.2274, 0.7194, 0.4944], ["H", "2i", 0.2438, 0.0172, 0.9328], ["H", "2i", 0.2141, 0.6686, 0.5926], ["H", "2i", 0.3632, 0.0333, 0.8059], ["H", "2i", 0.3941, 0.7727, 0.5078], ["Cl", "2i", 0.2614, 0.2075, 0.5022], ["Cl", "2i", 0.2481, 0.5354, 0.818], ["Cl", "2i", 0.2533, 0.9204, 0.1616]], "relaxed_in": "r²SCAN+U (U = 1.7 eV on Mn)", "starting_structure": "a calculated one from the Alexandria database"}, "ground_state": {"method": "r²SCAN+U", "program": "dft", "energy_above_hull_meV_per_atom": 0}, "notes_on_the_results": {"notes": ["By their coarse meshes of k-points, the list's energies can be several meV off.", "The crystal's relaxation moved far from the starting structure.", "Spins are parallel out to 5.66 Å, and opposed in all of the Mn–Mn pairs at 5.80 Å and in all at 6.45 Å. The spins form (1 0 −1) layers 1.9 to 3.8 Å apart, two up and two down.", "This is the lowest state found from 21 collinear starts. The list's distances and energies, per Mn, are from rougher runs with fewer k-points, on the structure relaxed from parallel spins. With the full k-points, and relaxed only where that promised a gain, this state lies 1.1 meV per Mn below parallel spins. Relaxing this order promised next to no gain, so its structure is the one to which the parallel start relaxed. The list leaves out further states, from −0.7 up."]}}